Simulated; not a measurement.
{"formula": "Sc2Ni4Zn5", "space_group": "Fmmm", "property": "plasma frequency and Fermi velocity", "method": {"name": "r²SCAN", "program": "The DFT code and BoltzTraP2 26.3.1", "known_error": "In our tests on 28 metals, its plasma frequencies missed the measured ones by 13% in the median and were mostly too high, most of all in the magnets Fe and FeSn, at 1.7 and 2.6 times the measured."}, "notes": ["BoltzTraP2 interpolated the bands from 4131 irreducible k-points. The sums over the Fermi surface are at 300 K, without spin–orbit coupling. The plasma frequency is Drude's, unscreened. All electrons are taken to have one mean free path λ, which isn't calculated. Correlations that make electrons heavier are left out."], "structure": {"cell": {"a": 4.953, "b": 8.251, "c": 15.792}, "sites": [["Sc", "8i", 0, 0, 0.3611], ["Ni", "16m", 0, 0.1627, 0.1273], ["Zn", "4a", 0, 0, 0], ["Zn", "8e", 0.25, 0.25, 0], ["Zn", "8f", 0.25, 0.25, 0.25]], "relaxed_in": "r²SCAN", "starting_structure": "a calculated one from the Alexandria database"}, "values": {"plasma_frequency_eV": 3.49, "rms_fermi_velocity_1e5_m_per_s": 3.39, "resistivity_times_mean_free_path_1e-16_ohm_m2": 15.4, "lowest_plasma_frequency_eV": 2.77, "highest_plasma_frequency_eV": 4.42, "resistivity_times_mean_free_path_along_best_axis_1e-16_ohm_m2": 10.5, "resistivity_times_mean_free_path_along_worst_axis_1e-16_ohm_m2": 21.1}, "ground_state": {"method": "r²SCAN", "program": "dft", "energy_above_hull_meV_per_atom": 105, "magnetic_order": "none"}, "notes_on_the_results": {"notes": ["The plasma frequency is 4.42 eV along c, 3.06 along b and 2.77 along a, with a root mean square of 3.49. On their own k-mesh, these sums have 0.60 states per eV and atom at the Fermi level.", "The resistivity times λ is 10.5 × 10⁻¹⁶ Ω m² along c, 19.3 along b and 21.1 along a, with a harmonic mean of 15.4."]}, "run_times": {"this_property": ["r²SCAN single point with band energies, 12 runs (11 atoms, 288 k-points): from 13 s (bands at 88 k-points) to 78 s (bands at 1,377 k-points) on 16 vCPUs (Intel Xeon), summing to 7.7 min.", "BoltzTraP2, band interpolation and Boltzmann transport, 4 runs (11 atoms, 7 bands): from 3 s (88 irreducible k-points) to 13 s (1,513 irreducible k-points) on 4 vCPUs (AMD EPYC), summing to 24 s.", "BoltzTraP2, band interpolation and Boltzmann transport (11 atoms, 7 bands, 4,131 irreducible k-points): 51 s on 32 vCPUs (AMD EPYC).", "Together these used 2.5 vCPU-hours."]}}